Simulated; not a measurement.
{"formula": "NiFeV4O12", "space_group": "C2", "property": "Bader charges", "method": {"name": "r²SCAN+U (U = 2.4 eV on Ni, 2.5 eV on Fe and 1 eV on V), with Bader's analysis of the density", "program": "our DFT code", "known_error": "In our tests on over 100 crystals, our DFT code's and VASP's mean charges of an element differed by 0.01 e in the median, and by about 0.3 e at most, in perchlorates, where our DFT code's match a calculation with all the electrons."}, "notes": ["Sites are numbered by element in the order of the structure's list, and are given only where an element's atoms differ by 0.05 e or more.", "A Bader charge is not an oxidation state: in a salt it's usually smaller, and in an alloy it also counts how the atoms share the space.", "Our own script averages the atoms' charges, and gives any maximum of the density on a bond between two like atoms of a non-metal or metalloid to those atoms.", "The remaining notes are on the crystal's structure and ground state.", "In our tests on oxides, the gap in r²SCAN with a U missed measured ones by 0.5 eV on average, and was about as often too wide as too narrow.", "r²SCAN+U can choose the wrong magnetic order, or give one to a crystal that really has none."], "caution": "The crystal's structure or ground state is in some doubt; see the notes after the results.", "structure": {"cell": {"a": 9.927, "b": 8.966, "c": 5.78, "beta": 110.76}, "sites": [["Ni", "2a", 0, -0.0004, 0], ["Fe", "2b", 0, 0.1682, 0.5], ["V", "4c", 0.2022, 0.6761, 0.9904], ["V", "4c", 0.2038, 0.4942, 0.4945], ["O", "4c", 0.1143, 0.0039, 0.3844], ["O", "4c", 0.1168, 0.1648, 0.9008], ["O", "4c", 0.1368, 0.5935, 0.6939], ["O", "4c", 0.141, 0.5755, 0.1974], ["O", "4c", 0.1458, 0.8497, 0.9731], ["O", "4c", 0.1467, 0.3208, 0.4738]], "relaxed_in": "r²SCAN+U (U = 2.4 eV on Ni, 2.5 eV on Fe and 1 eV on V)", "starting_structure": "a calculated one from the Materials Project"}, "values": {"mean_charges_e": {"Ni": 1.44, "Fe": 1.6, "V": 2.31, "O": -1.02}, "charges_of_unlike_sites_e": {"O1": -1.06, "O2": -1.04, "O3": -1.04, "O4": -1.05, "O5": -0.97, "O6": -0.99}, "mean_basin_volumes_Å3": {"Ni": 8.9, "Fe": 9.3, "V": 7.4, "O": 15.7}}, "ground_state": {"method": "r²SCAN+U", "program": "our DFT code", "energy_above_hull_meV_per_atom": 15, "magnetic_order": "ferromagnetic", "kind_of_order_is_decided_in_this_method": false}, "notes_on_the_results": {"notes": ["The remaining notes are on the crystal's structure and ground state.", "The magnetic order is undecided, since the lowest states are too close to rank with confidence.", "The gap depends on the order: in r²SCAN+U and on the same k-points, another state, with opposed spins and no net moment, has a gap that is 0.06 eV wider."]}, "run_times": {"this_property": ["Our DFT code, r²SCAN+U single point with Bader charges (18 atoms, 224 k-points, spin-polarised): 70 s on 16 vCPUs (AMD EPYC)."]}}